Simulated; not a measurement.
{"material": "Pm-3m Ti₃InN(100) on Fm-3m Co₂FeGa(100)", "family": "joints between two conductors", "design": {"substrate": "Co2FeGa", "film": "Ti3InN", "fit": 1}, "method": "One abrupt interface between two stoichiometric slabs in vacuum, at 0 K, with the film strained to the substrate. Indices are on the axes of each space group's standard setting. Each crystal was relaxed beforehand in r²SCAN+rVV10 in VASP. The learned potential PET-MAD ranked its faces and endings, and with D3 chose the arrangement, and but for magnetic metals and some other magnets set the film's thinning and inner displacements and each slab's far face, which DFT holds as they are. r²SCAN+rVV10 in our DFT code (PAW, 480 eV, dipole correction) relaxed up to 6 Å on each side of the interface, and the same atoms of each slab alone, for up to three pairs of endings. The values are those of the pair with the highest work of separation less the cost of its two cuts, which is the potential's less what the bare slabs gain in DFT.", "check_against_measurements": {"summary": "The works were compared with published values for 30 pairs. The 6 pairs of solid elements, whose values rest on estimated surface energies, were 0.27 J/m² off (root mean square), but the 24 of a metal on a carbide, nitride or boride, mostly measured as liquid drops and then raised by 28% (the median by which the solid metals' calculated surface energies exceed their liquids' measured surface tensions), were 1.3 J/m² too high on average, and their differences hardly beat predicting none (1.15 against 1.26 J/m²). The work functions of 41 faces, nearly all of elements, were 0.31 eV off, and 0.11 eV too low on average. Works between other compounds, and the distance, are unchecked. About a fifth of the library was added after this comparison: most of its magnets, ordered alloys and semimetals, every crystal of over 24 atoms, and those with Pr, Nd or a noble gas.", "properties": {"work of separation": {"bar": "missed, with an error in a change of 1.18 J/m², against a bar of 0.45 and 1.44 for predicting no change", "least_change_taken_as_resolved": "1.45 J/m²"}, "contact potential": {"bar": "missed, with an error in a change of 0.41 eV, against a bar of 0.30 and 0.82 for predicting no change", "least_change_taken_as_resolved": "0.45 eV"}}}, "warnings": ["r²SCAN often makes a magnetic metal's moments too large, as it may Co₂FeGa's.", "Nothing tests how far the two crystals would react in time, or whether this interface could be grown. Other faces, endings or oxygen contents can give very different values."], "substrate": {"formula": "Co2FeGa", "space_group": "Fm-3m", "lattice_lengths_A": [5.653, 5.653, 5.653], "face": "(100)", "cells_in_the_ending": 1, "outer_planes_before_relaxing": "Co₂, FeGa at 1.4 Å, Co₂ at 2.8 Å", "on_the_relaxed_bare_face": "each element's outermost atom lies at a depth of 0.0 Å for Co, 1.5 Å for Ga and 1.6 Å for Fe", "bare_work_function_eV": 4.25}, "film": {"formula": "Ti3InN", "space_group": "Pm-3m", "lattice_lengths_A": [4.179, 4.179, 4.179], "face": "(100)", "cells_in_the_ending": 1, "outer_planes_before_relaxing": "Ti₂N, TiIn at 2.1 Å", "on_the_relaxed_bare_face": "each element's outermost atom lies at a depth of 0.0 Å for N, 0.2 Å for Ti and 2.4 Å for In", "note": "The lattice lengths are the unstrained crystal's, and the bare levels the strained film's.", "bare_work_function_eV": 3.65}, "fit": "1 cell of Ti₃InN(100) on 1 of Co₂FeGa(100), with [001] along [011], in 16.0 Å² and 35 atoms; the film is strained by −4.3% and −4.3% in the plane and +5.4% along its normal", "values": {"work_of_separation_J_per_m2": 5.95, "shortest_distance_across_A": 1.97, "contact_potential_eV": -0.61}, "standard_errors": {}, "definitions": {"work_of_separation_J_per_m2": "The energy to part the interface into two relaxed slabs, with the film still strained.", "shortest_distance_across_A": "The shortest distance between an atom of the substrate and one of the film.", "contact_potential_eV": "The film's work function less the substrate's, on the bare faces that join."}, "search": ["the learned potential PET-MAD, with D3's dispersion, relaxed 32 placings of 4 pairs of endings, and has a work of separation of 5.50 J/m² for this one", "Co₂FeGa ends, before relaxing and in one cell of its face, in Co₂, FeGa at 1.4 Å, Co₂ at 2.8 Å", "Ti₃InN ends, before relaxing and in one cell of its face, in Ti₂N, TiIn at 2.1 Å", "the potential has no spin, and was given Ni in place of Co and Cr in place of Fe", "in the search, magnetic Co₂FeGa kept its bulk's structure throughout"], "other_endings": ["in the same DFT with Ti₃InN ending in TiIn, Ti₂N at 2.1 Å, which ranks 1.12 J/m² behind: contact potential +0.13 eV and work of separation 4.82 J/m², with a bare work function of 4.38 eV for Ti₃InN and Ti–Co nearest across (its joined cell's furthest atom, of In, moved 0.10 Å)", "in the same DFT with Co₂FeGa ending in FeGa, Co₂ at 1.4 Å, FeGa at 2.8 Å, which ranks 1.81 J/m² behind: contact potential −0.37 eV and work of separation 4.12 J/m², with a bare work function of 4.02 eV for Co₂FeGa and N–Fe nearest across (its joined cell's furthest atom, of N, moved 0.13 Å)"], "bonding": "shortest distance across 1.97 Å (N–Co, the film's atom first); contacts within 1.17 times their covalent radii and 0.7 Å of both atoms' shortest: N–Co 6.3 per nm² at 1.97 Å, Ti–Co 50.1 per nm² at 2.52–2.59 Å, Ti–Ga 6.3 per nm² at 3.02 Å, Ti–Fe 6.3 per nm² at 3.06 Å", "magnetism": ["bulk Co₂FeGa is ferromagnetic, with 1.2 µB on Co and 2.9 µB on Fe and 5.1 µB for each formula unit, which came lowest from 10 collinear starts in VASP's r²SCAN before it was relaxed, by 144 meV for each magnetic atom; longer and non-collinear orders weren't tried, and the real crystal's may differ", "in our DFT code's spheres, which differ from VASP's, its magnetic atoms nearest the interface have 1.2 µB on Co, against 1.9 µB on Co at the bare face; inside the slab they have 2.9 µB on Fe and 1.3 µB on Co", "with spins started as in the bulk, the joined cell has 26.4 µB, and its parts 28.5"], "moments_of_the_structures_atoms_bohr_magnetons": [3.22, -0.07, 1.56, 1.56, 2.95, -0.05, 1.37, 1.37, 2.94, -0.06, 1.34, 1.34, 2.96, -0.06, 1.39, 1.37, 2.98, -0.05, 1.21, 1.16, -0.04, 0.0, -0.0, -0.0, 0.0, 0.02, 0.0, -0.02, -0.02, 0.0, -0.03, 0.0, -0.1, -0.1, -0.01], "structure": {"cell_A": [[3.997, 0.0, 0.0], [0.0, 3.997, 0.0], [0.0, 0.0, 40.32]], "symbols": "Fe Ga Co Co Fe Ga Co Co Fe Ga Co Co Fe Ga Co Co Fe Ga Co Co Ti In Ti Ti N Ti In Ti Ti N Ti In Ti Ti N", "substrate_atoms": 20, "positions_from_the_learned_potential_A": [[2.0, 2.0, 7.38], [-0.0, 4.0, 7.38], [2.0, 4.0, 8.8], [-0.0, 2.0, 8.8], [0.0, 0.0, 10.21], [2.0, 2.0, 10.21], [-0.0, 2.0, 11.62], [2.0, -0.0, 11.62], [2.0, 2.0, 13.04], [4.0, -0.0, 13.04], [2.0, -0.0, 14.45], [-0.0, 2.0, 14.45], [0.0, 0.0, 15.86], [2.0, 2.0, 15.86], [4.0, 2.0, 17.28], [2.0, -0.0, 17.28], [2.0, 2.0, 18.69], [0.0, 0.0, 18.69], [2.0, -0.0, 20.1], [-0.0, 2.0, 20.1], [2.0, 3.99, 32.67], [3.99, 1.99, 32.94], [2.0, 1.99, 30.65], [3.99, 3.99, 30.66], [2.0, 3.99, 30.55], [2.0, 3.99, 28.43], [0.0, 2.0, 28.42], [2.0, 1.99, 26.27], [3.99, 3.99, 26.27], [1.99, 3.99, 26.26], [2.0, 4.0, 24.14], [4.0, 2.0, 24.06], [2.0, 2.0, 21.79], [0.0, 4.0, 21.77], [2.0, 4.0, 22.04]], "relaxed_positions_A": [[2.0, 2.0, 7.38], [0.0, 4.0, 7.38], [2.0, 4.0, 8.8], [0.0, 2.0, 8.8], [0.0, 0.0, 10.21], [2.0, 2.0, 10.21], [0.0, 2.0, 11.62], [2.0, 0.0, 11.62], [2.0, 2.0, 13.04], [4.0, 0.0, 13.04], [2.0, 0.0, 14.45], [0.0, 2.0, 14.45], [-0.0, -0.0, 15.87], [2.0, 2.0, 15.86], [4.0, 2.0, 17.3], [2.0, -0.0, 17.3], [2.0, 2.0, 18.69], [-0.0, -0.0, 18.72], [2.0, -0.0, 20.1], [-0.0, 2.0, 20.21], [1.99, 3.99, 32.72], [3.99, 1.99, 32.99], [1.99, 2.0, 30.7], [3.99, 3.99, 30.7], [1.99, 3.99, 30.6], [2.0, 3.99, 28.48], [-0.0, 2.0, 28.47], [2.0, 2.0, 26.31], [4.0, 4.0, 26.31], [2.0, 4.0, 26.29], [2.0, 4.0, 24.13], [4.0, 2.0, 24.09], [2.0, 2.0, 21.75], [-0.0, 4.0, 21.75], [2.0, 4.0, 22.07]], "largest_force_eV_per_A": 0.014}, "run_times": ["structure search with the learned potential PET-MAD and D3 (35 atoms): 108 s on 16 vCPUs (AMD EPYC).", "r²SCAN+rVV10 relaxation of a slab in our DFT code, 7 runs (15 to 35 atoms): 29 to 407 s each on 16 vCPUs (AMD EPYC).", "r²SCAN+rVV10 single point of a slab in our DFT code, 6 runs (15 to 35 atoms): 14 to 1,002 s each on 16 vCPUs (AMD EPYC, Intel Xeon).", "r²SCAN+rVV10 single point of a slab in our DFT code (35 atoms): 1,402 s on 16 vCPUs (Intel Xeon)."]}